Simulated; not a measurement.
{"formula": "NpO2(IO3)", "space_group": "Pna2_1", "property": "relaxed structure and formation energy", "method": {"name": "r²SCAN", "program": "dft", "known_error": "On compounds of Pa to Cm in our tests, with or without rVV10, it missed over 50 measured formation enthalpies by 0.07 to 0.08 eV per atom and 147 volumes by 2.2% on average."}, "notes": ["The values with spin–orbit coupling rest on a further run, with no atom moved and the spins started along c. All the others leave it out. With Pa to Cm we haven't tested the coupling's effect on the formation energy against measurement, and it can differ much between functionals and between programs.", "The hull is built from a list of measured and predicted phases of these elements, in the same method. Most of those were relaxed by a learned potential and then loosely by DFT, which in a few left the potential's cell as it was.", "In our tests the cohesive energies of Th to Cm missed by up to 1 eV per atom.", "A label such as O1 counts that element's sites, in the structure's order.", "The formation energy is relative to α-Np, solid I₂ and O₂ molecules.", "Our list of phases has no other structure of this formula, so none was compared.", "A partly filled 5f shell has several states in r²SCAN, and a calculation can end in one that is up to 0.1 eV per atom above the lowest, with another gap and another ranking of the magnetic orders.", "The moments on neptunium are the spins alone, without the orbital moment, which opposes the spin and is usually as large or larger. The real moments on neptunium, and their order, may be quite different, or they may vanish.", "Neptunium has no stable isotope, so this crystal is radioactive.", "With spin–orbit coupling a gap in r²SCAN is usually too narrow, so it needn't be nearer the real one than the gap without.", "r²SCAN can choose the wrong magnetic order, or give one to a crystal that really has none."], "caution": "Some of these results are doubtful; see the notes after them.", "values": {"formation_energy_eV_per_atom": -1.813, "energy_above_hull_meV_per_atom": 2, "cohesive_energy_eV_per_atom": 4.64, "band_gap_eV": 1.83, "gap_is_direct": false, "least_direct_gap_eV": 1.84, "density_g_per_cm3": 6.3, "volume_Å3_per_atom": 16.72, "magnetic_order": "ferromagnetic", "kind_of_order_is_decided_in_this_method": false, "net_moment_μB_per_formula_unit": 2.0, "formation_energy_with_spin_orbit_eV_per_atom": -1.813, "band_gap_with_spin_orbit_eV": 1.65, "dimensions_of_bonding": 3, "is_polar": true, "nearest_neighbours_Å": {"I–O": 1.8, "Np–O": 1.83}, "neighbours": {"Np": "7 O (2 at 1.83 to 1.88 and 5 at 2.38 to 2.54 Å, the nearest two 177° apart) [distorted NpO₇ pentagonal bipyramid]", "I": "3 O (1 at 1.80, 1 at 1.81 and 1 at 1.82 Å) [IO₃ trigonal pyramid]", "O1 and O2": "2 Np (1 at 1.83 to 1.88 and 1 at 2.38 to 2.49 Å) (147 to 167° apart)", "O3, O4 and O5": "1 I at 1.80 to 1.82 Å and 1 Np at 2.42 to 2.54 Å"}, "lowest_mixture_of_other_formulas": [{"formula": "NpO2(IO3)2", "space_group": "P2_1/c", "share_of_atoms": 0.629, "formation_energy_eV_per_atom": -1.267, "structure_is_by_analogy": true}, {"formula": "NpO3", "space_group": "I4/mcm", "share_of_atoms": 0.343, "formation_energy_eV_per_atom": -2.971, "structure_is_by_analogy": true}, {"formula": "I2", "share_of_atoms": 0.029}], "energy_above_that_mixture_meV_per_atom": 2}, "measured": ["Measured at 193 K: a = 13.816 Å, b = 5.895 Å and c = 5.585 Å (Albrecht-Schmitt et al., Inorganic Chemistry, 2003; COD 4313775). The relaxed volume is 2.9% larger. In the measured cell, the relaxed fractional coordinates put every atom within 0.17 Å of its measured place.", "Measured: volume 16.25 Å³/atom (193 K, diffraction)."], "structure": {"cell": {"a": 13.911, "b": 6.029, "c": 5.582}, "sites": [["Np", "4a", 0.0296, 0.249, 0], ["I", "4a", 0.2184, 0.509, 0.491], ["O", "4a", 0.0126, 1.0062, 0.1931], ["O", "4a", 0.0459, 0.49, 0.7896], ["O", "4a", 0.141, 0.7395, 0.4189], ["O", "4a", 0.1739, 0.3133, 0.2701], ["O", "4a", 0.176, 0.1012, 0.83]], "relaxed_in": "r²SCAN", "before_relaxation": {"source": "a measured one from the Crystallography Open Database", "space_group": "Pna2_1", "cell": {"a": 13.816, "b": 5.895, "c": 5.585}, "sites": [["Np", "4a", 0.0293, 0.247, 0], ["I", "4a", 0.2184, 0.4994, 0.4883], ["O", "4a", 0.0115, 0.9835, 0.1721], ["O", "4a", 0.0474, 0.5034, 0.8016], ["O", "4a", 0.1407, 0.7318, 0.4112], ["O", "4a", 0.1719, 0.2979, 0.272], ["O", "4a", 0.1757, 0.0919, 0.8265]]}}, "notes_on_the_results": {"notes": ["DFT reaches this structure both by itself and after a learned potential has taken the relaxation's first steps. No distortion of lower symmetry was looked for, except any that an order of spins or orbitals brings, so the crystal may be unstable against one.", "Through its 7 O, Np shares corners with 4 Np and 3 I. Through its 3 O, I shares corners with 3 Np.", "The relaxed crystal is itself among the listed phases, one from the Materials Project, and the Materials Project or the COD lists a sample in its space group.", "The magnetic order is undecided, since the lowest states are too close to rank with confidence.", "The band gap is indirect, from the zone-boundary point k = (0.5, 0, 0) to the zone-boundary point k = (0, 0.5, 0). Both edges of the gap belong to the majority spin. The least direct gap within one spin lies at the zone-boundary point k = (0.5, 0.5, 0). r²SCAN puts the filled 5f levels of neptunium too high and the empty ones too low, so the real gap may be much wider than r²SCAN's, as it was by 1.5 to 2 eV in our tests of three dioxides. Here k is in the reciprocal axes of the conventional cell."]}, "run_times": {"relaxation_and_ground_state": ["The learned potential PET-OMat, first guess at the structure, which DFT may not use (28 atoms): 15 s on 4 vCPUs (AMD EPYC).", "r²SCAN single point, with its SCF unconverged, 2 runs (28 atoms, 24 k-points, spin-polarised): 10 min each on 4 vCPUs (AMD EPYC).", "r²SCAN single point, 28 runs (spin-polarised): from 29 s (28 atoms, 24 k-points, light settings) to 10 min (56 atoms, 12 k-points, light settings) on 16 vCPUs (AMD EPYC), summing to 2.1 h.", "r²SCAN single point, 4 runs (28 atoms, 24 k-points, light settings): from 56 s to 2.8 min (spin-polarised) on 4 vCPUs (AMD EPYC), summing to 7.7 min.", "r²SCAN single point, 2 runs (112 atoms, 8 k-points, spin-polarised, light settings): 19 to 25 min each on 32 vCPUs.", "r²SCAN relaxation, 3 runs (28 atoms, spin-polarised): from 5.7 min (18 k-points, 6 steps) to 7.6 min (24 k-points, 8 steps) on 16 vCPUs (AMD EPYC), summing to 20 min.", "r²SCAN single point with band energies, 3 runs (28 atoms, spin-polarised): from 2.6 min (18 k-points, bands at 22 k-points) to 3.5 min (80 k-points, bands at 30 k-points) on 16 vCPUs (AMD EPYC), summing to 9.5 min.", "r²SCAN+SOC single point with band energies, 2 runs (28 atoms, 18 k-points): 29 min (bands at 22 k-points) and 72 min (with a search for the band edges over many further k-points) on 16 vCPUs (AMD EPYC).", "Together these used 95 vCPU-hours."]}}